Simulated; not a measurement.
{"formula": "CrV2O6", "space_group": "P4_2/mnm", "property": "electric field gradients and quadrupole couplings", "method": {"name": "r²SCAN+U (U = 1 eV on Cr and 1 eV on V)", "program": "dft", "known_error": "In our tests on 74 crystals, none a known magnet or with a U, 83 quadrupole couplings lay typically 10% from the measured ones, but small ones can be far off, and in four salts with nearly degenerate d orbitals Fe's Mössbauer splittings were mostly 1.6 to 3 times too large."}, "notes": ["The gradients are for atoms at rest. Vzz is the tensor's principal value of largest size. A coupling is the size of eQVzz/h, for the isotope's tabulated quadrupole moment Q (Stone, IAEA, INDC(NDS)-0833, 2021). A site's number counts its element's sites in the structure's order.", "The gradients are those of the magnetic state, whose order, uneven filling of the orbitals or slight distortion can give a site a gradient or an asymmetry that the structure's symmetry forbids. Where it makes a site's atoms differ, the largest is given. An NQR line leaves out the hyperfine field of that order, which would split it.", "The remaining notes are on the crystal's structure and ground state.", "r²SCAN+U can choose the wrong magnetic order, or give one to a crystal that really has none."], "caution": "Some of these results are doubtful; see the notes after them.", "structure": {"cell": {"a": 4.527, "c": 8.586}, "sites": [["Cr", "2a", 0, 0, 0], ["V", "4e", 0, 0, 0.3307], ["O", "4f", 0.308, 0.308, 0], ["O", "8j", 0.3015, 0.3015, 0.3263]], "relaxed_in": "r²SCAN+U (U = 1 eV on Cr and 1 eV on V)", "starting_structure": "a guess, made by putting other elements into another crystal's structure, and relaxing or resizing it with learned potentials"}, "values": {"sites": {"Cr": {"Vzz_1e21_V_per_m2": 1.72, "asymmetry": 0.29, "isotope": "53Cr", "quadrupole_coupling_size_MHz": 6.24, "highest_NQR_line_MHz": 3.16}, "V": {"Vzz_1e21_V_per_m2": 3.81, "asymmetry": 0.47, "Vzz_axis": "at right angles to c", "isotope": "51V", "quadrupole_coupling_size_MHz": 4.8, "highest_NQR_line_MHz": 1.0}, "O1": {"Vzz_1e21_V_per_m2": 3.31, "asymmetry": 0.37, "isotope": "17O", "quadrupole_coupling_size_MHz": 2.05, "highest_NQR_line_MHz": 0.6}, "O2": {"Vzz_1e21_V_per_m2": -4.15, "asymmetry": 0.77, "isotope": "17O", "quadrupole_coupling_size_MHz": 2.57, "highest_NQR_line_MHz": 0.707}}}, "ground_state": {"method": "r²SCAN+U", "program": "dft", "energy_above_hull_meV_per_atom": 43, "magnetic_order": "ferromagnetic"}, "notes_on_the_results": {"notes": ["By Löwdin's projections, V's d orbitals hold 3.13 electrons, and dxy + dx²−y² − (dxz + dyz)/2 − dz² is +0.28, with z along the axis of Vzz. These counts move charge from anions to cations, so they compare only between sites with like neighbours, and to about 0.03 electron. A positive imbalance makes Vzz more positive, but uneven p orbitals, which aren't counted, often outweigh it.", "At Cr, O1 and O2, a coarser mesh of k-points may change the gradient by up to a quarter, or by 0.04 × 10²¹ V/m² where it is small.", "The remaining notes are on the crystal's structure and ground state.", "Another structure of this formula, one built by analogy with a form of CrTa₂O₆, in space group Pc, lies 13 meV per atom below the crystal.", "The electrons with a U may settle in several states, and this is the lowest that a search found in this cell.", "The crystal comes out as a metal with its U, which suits insulators: a U favours moments, and an order of charges or orbitals that would open a gap can be missed."]}, "run_times": {"this_property": ["r²SCAN+U single point with electric field gradients, 2 runs (18 atoms, spin-polarised): 32 s (486 k-points) and 38 s (980 k-points) on 16 vCPUs (AMD EPYC).", "r²SCAN+U single point (18 atoms, 512 k-points, spin-polarised): 26 s on 16 vCPUs (AMD EPYC).", "Together these used 26 vCPU-minutes."]}}